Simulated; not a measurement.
{"formula": "C6H12N4OS", "space_group": "P-1", "property": "effective masses", "method": {"name": "r²SCAN+rVV10 without spin–orbit coupling or phonons, as the bare bands' conductivity masses, averaged over each edge's carriers at 300 K", "program": "The DFT code and BoltzTraP2 26.3.1"}, "notes": ["A carrier's mass is the harmonic mean over directions.", "The distance to the next band is the least at one k-point, among the states within 0.1 eV of the edge.", "Coordinates of k are in the reciprocal axes of the conventional cell.", "The remaining notes are on the crystal's structure and ground state.", "In a crystal of molecules, the gap in r²SCAN+rVV10 was typically 35 to 45% narrower than by G₀W₀ in our tests."], "structure": {"cell": {"a": 5.437, "b": 8.379, "c": 9.514, "alpha": 79.09, "beta": 88.83, "gamma": 86.23}, "sites": [["C", "2i", 0.0236, 0.405, 0.16], ["C", "2i", 0.0459, 0.0404, 0.8062], ["C", "2i", 0.1059, 0.8271, 0.2857], ["C", "2i", 0.1896, 0.2287, 0.3785], ["C", "2i", 0.3215, 0.7495, 0.2254], ["C", "2i", 0.4915, 0.6285, 0.3178], ["H", "2i", 0.003, 0.311, 0.0962], ["H", "2i", 0.0602, 1.0134, 0.1012], ["H", "2i", 0.1045, 0.9454, 0.7465], ["H", "2i", 0.1318, 0.6436, 0.6297], ["H", "2i", 0.1307, 0.5046, 0.8621], ["H", "2i", 0.195, 0.4635, 0.1286], ["H", "2i", 0.2117, 0.0854, 0.8447], ["H", "2i", 0.2687, 0.0834, 0.5724], ["H", "2i", 0.3176, 0.3457, 0.7101], ["H", "2i", 0.4673, 0.5053, 0.2994], ["H", "2i", 0.4578, 0.6317, 0.4301], ["H", "2i", 0.4472, 0.2505, 0.0643], ["O", "2i", 0.4486, 0.2925, 0.9602], ["N", "2i", 0.0212, 0.3374, 0.3115], ["N", "2i", 0.0596, 0.7707, 0.4192], ["N", "2i", 0.1423, 0.1677, 0.5189], ["N", "2i", 0.3489, 0.7905, 0.0883], ["S", "2i", 0.4517, 0.165, 0.3014]], "relaxed_in": "r²SCAN+rVV10", "starting_structure": "a measured one from the Crystallography Open Database"}, "values": {"electron_mass_mₑ": 6.1, "electron_masses_by_direction_mₑ": {"at 10° from c": 3.0, "at 11° from the normal to the bc plane": 8.1, "at 9° from the normal to the ac plane": 30}, "electron_density_of_states_mass_mₑ": 8.0, "effective_density_of_conduction_states_at_300_K_per_cm3": 5.7e+20, "conduction_bottom_at": "zone-boundary point k = (0.5, 0.5, 0)", "distance_to_the_next_conduction_band_eV": 0.03, "hole_mass_mₑ": 6.9, "hole_masses_by_direction_mₑ": {"at 17° from [10−1]": 4.4, "at 22° from the normal to the ac plane": 7.3, "at 18° from [111]": 14}, "hole_density_of_states_mass_mₑ": 7.5, "effective_density_of_valence_states_at_300_K_per_cm3": 5.1e+20, "valence_top_at": "zone-boundary point k = (0, 0, 0.5)", "distance_to_the_next_valence_band_eV": 0.05}, "ground_state": {"method": "r²SCAN+rVV10", "program": "dft", "energy_above_hull_meV_per_atom": 252, "magnetic_order": "none"}, "notes_on_the_results": {"on_the_method": {"known_error": "We have no test on crystals of molecules or on bands as narrow as its electrons' and holes', whose masses depend strongly on the functional, and whose real carriers often hop as small polarons."}}, "run_times": {"this_property": ["r²SCAN+rVV10 single point with band energies, 6 runs (48 atoms, 24 k-points): from 7 s (bands at 1 k-point) to 26 s (bands at 294 k-points) on 16 vCPUs (AMD EPYC), summing to 1.8 min.", "BoltzTraP2, band interpolation and Boltzmann transport (48 atoms, 6 bands, 455 irreducible k-points): 5 s on 4 vCPUs (AMD EPYC).", "Together these used 30 vCPU-minutes."]}}